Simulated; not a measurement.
{"formula": "La5Cu3", "space_group": "P4/mmm", "property": "magnetic moments under pressure", "method": {"name": "r²SCAN, from cells of slightly less and more volume with the shape and atoms relaxed, at 0 K", "program": "dft", "known_error": "In our tests of r²SCAN on three strongly magnetic metals, the net moment's fall with pressure was within 12% of the measured one in two of them, but three times too small in YFe₂, and in 29 crystals whose d ln m/d ln V was 1 or more, another meta-GGA found no magnetic order in half, and typically differed by a factor of two in the rest."}, "notes": ["The remaining notes are on the crystal's structure and ground state.", "r²SCAN can give a metal moments that are too large, or that the real one lacks, and can choose the wrong order."], "caution": "Some of these results are doubtful; see the notes after them.", "structure": {"cell": {"a": 3.699, "c": 16.224}, "sites": [["La", "1a", 0, 0, 0], ["La", "2g", 0, 0, 0.2176], ["La", "2h", 0.5, 0.5, 0.3927], ["Cu", "1b", 0, 0, 0.5], ["Cu", "2h", 0.5, 0.5, 0.1137]], "relaxed_in": "r²SCAN", "starting_structure": "a calculated one from the Alexandria database"}, "values": {"log_moment_slope_with_log_volume": null, "hydrostatic_bulk_modulus_GPa": 40.3}, "ground_state": {"method": "r²SCAN", "program": "dft", "energy_above_hull_meV_per_atom": 40, "magnetic_order": "antiferromagnetic"}, "notes_on_the_results": {"notes": ["With 2% less and more volume (steps of 0.02 in ln V), and the shape and atoms relaxed, in the same magnetic order, the pressure changes by +0.82 and −0.79 GPa, which is a bulk modulus of 40.3 GPa. Each 1% of volume changes a by 0.28% and c by 0.44%.", "The integral of the spin density's size, which is 0.34 μB per atom, changes by −2.20% when squeezed and by +1.28% when stretched. Those make no single slope, as where the spin state changes. The squeezed side alone gives a d ln m/d ln V of 1.10 and the stretched side 0.64, and neither counts as a result."]}, "run_times": {"this_property": ["r²SCAN relaxation in a fixed cell, 5 runs (16 atoms, 196 k-points, spin-polarised): from 29 s to 91 s (both of those: 3 steps) on 16 vCPUs (AMD EPYC), summing to 5.2 min."]}}